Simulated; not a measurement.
{"formula": "Rb2NaMoF6", "space_group": "Fm-3m", "property": "surface energy and band edges", "of": {"face": "(1 1 1)", "termination": "half a plane of Na, with RbF3 at 1.28 Å beneath it as cut"}, "method": {"name": "r²SCAN+U (U = 2.7 eV on Mo) on a slab, with HSE06 for the band edges that are marked so", "program": "dft", "known_error": "Magnets with a gap are untested, and on ten faces of other crystals ionisation energies were on average 0.8 eV too low in r²SCAN and 0.4 eV off in HSE06, and up to 1.7 and 1.1 too low. No slab in those tests had a U."}, "notes": ["The slab was started in the crystal's magnetic order, and no other was tried at the face.", "The band edges are the crystal's own, and leave out the face's states in the gap.", "The moments are sizes, for each element's outermost atoms, however deep those lie. Each is within a sphere whose radius is about 0.4 of its atom's shortest bond, so a change in that bond at the face changes the value by that alone.", "The cut leaves half of one plane on each side, and a face that ends in a whole plane can have very different values.", "The cut breaks 18.7 Rb–F (3.05 Å) and 9.3 Na–F (2.25 Å) bonds per nm², for the two new faces together.", "With a U, the d or f electrons at a face may have several states, and no other was sought.", "The slab is bare and stoichiometric. A learned potential (PET-OMat) chose its cut and starting positions, from which r²SCAN+U relaxed it, with its middle held. A reconstruction may have been missed.", "The remaining notes are on the crystal's structure and ground state.", "The gap in r²SCAN+U may be too narrow, but a U on Mo or W can also open a gap in a crystal that is really a metal.", "r²SCAN+U can choose the wrong magnetic order, or give one to a crystal that really has none."], "caution": "The crystal's structure or ground state is in some doubt; see the notes after the results.", "values": {"surface_energy_J_per_m2": 0.5, "ionisation_energy_eV": 3.87, "electron_affinity_eV": -0.74, "ionisation_energy_hse06_eV": 3.6, "electron_affinity_hse06_eV": -0.89, "filled_surface_states_above_valence_top_eV": 0.25, "tensile_surface_stress_averaged_over_directions_N_per_m": -0.2, "outer_atoms_move_out_from_slab_middle_A": {"Na": -0.22}, "moment_within_spheres_of_topmost_atoms_μB": {"Mo": 1.68}, "their_moment_within_spheres_in_the_crystal_μB": {"Mo": 1.74}}, "structure": {"cell": {"a": 8.618}, "sites": [["Rb", "8c", 0.25, 0.25, 0.25], ["Na", "4a", 0, 0, 0], ["Mo", "4b", 0.5, 0.5, 0.5], ["F", "24e", 0.2607, 0, 0]], "relaxed_in": "r²SCAN+U (U = 2.7 eV on Mo)", "starting_structure": "a measured one from the Crystallography Open Database", "slab": {"atoms": 100, "thickness_A": 24.9, "surface_cell": {"a": 6.09, "b": 10.55, "gamma": 90.0}}}, "ground_state": {"method": "r²SCAN+U", "program": "dft", "energy_above_hull_meV_per_atom": 0, "magnetic_order": "ferromagnetic", "kind_of_order_is_decided_in_this_method": false}, "notes_on_the_results": {"notes": ["The slab's lowest empty level lies 1.2 eV below the crystal's conduction band. It isn't counted as a state of the face, since it is bound by under 0.7 eV, if at all, and so probably spreads into the vacuum.", "The remaining notes are on the crystal's structure and ground state.", "The magnetic order is undecided, since the lowest states are too close to rank with confidence.", "The gap depends on the order: in r²SCAN+U and on the same k-points, another state, with opposed spins and no net moment, has a gap that is 0.12 eV wider."]}, "run_times": {"this_property": ["The learned potential PET-OMat, first guess at the structure, which DFT may not use (10 atoms): 8 s on 4 vCPUs (AMD EPYC).", "The learned potential PET-OMat, screening and relaxations of candidate slabs, 3 runs (at most 96 atoms): from 61 s (1 face) to 3.5 min (8 faces) on 16 vCPUs (AMD EPYC), summing to 6.3 min.", "r²SCAN+U relaxation in a fixed cell, 6 runs (spin-polarised, cell with vacuum): from 28 s (50 atoms, 9 k-points, 4 steps) to 2.5 min (100 atoms, 6 k-points, 3 steps) on 16 vCPUs (Intel Xeon), summing to 6.4 min.", "r²SCAN+U single point, 7 runs (spin-polarised, cell with vacuum): from 30 s (30 atoms, 16 k-points) to 2.1 min (100 atoms, 8 k-points) on 16 vCPUs, summing to 7.5 min.", "r²SCAN+U single point, 5 runs (spin-polarised): from 19 s (10 atoms, 96 k-points) to 75 s (40 atoms, 4 k-points, cell with vacuum) on 4 vCPUs (Intel Xeon), summing to 3.2 min.", "r²SCAN+U single point with band energies, 3 runs (spin-polarised, cell with vacuum): from 71 s (60 atoms, 12 k-points, bands at 16 k-points) to 5.0 min (100 atoms, 8 k-points, bands at 14 k-points) on 16 vCPUs, summing to 7.8 min.", "r²SCAN+U single point with band energies, 2 runs (10 atoms, bands at 1 k-point, spin-polarised): 7 s (3×3×3 k-mesh) and 9 s (4×4×4 k-mesh) on 4 vCPUs (Intel Xeon).", "HSE06 single point with band energies (10 atoms, 3×3×3 k-mesh, bands at 3 k-points, spin-polarised): 13 s on 16 vCPUs (Intel Xeon).", "PBEsol+U single point (10 atoms, 16 k-points, spin-polarised): 6 s on 4 vCPUs (AMD EPYC).", "HSE06 single point (10 atoms, 3×3×3 k-mesh, spin-polarised): 12 s on 16 vCPUs (AMD EPYC).", "HSE06 single point, 3 runs (4 k-points, spin-polarised, cell with vacuum): from 51 s (30 atoms) to 3.1 min (60 atoms) on 16 vCPUs (Intel Xeon), summing to 6.2 min.", "Together these used 9.5 vCPU-hours.", "These runs were for 3 cuts of its faces together."]}}